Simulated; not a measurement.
{"formula": "MgMnGaO4", "space_group": "P4_122", "property": "infrared spectrum", "method": {"name": "r²SCAN+U (U = 1.7 eV on Mn), from the harmonic vibrations at Γ and the Born charges, with those charges from Berry phases, and with the electronic permittivity in HSE06", "program": "dft", "known_error": "In our tests of r²SCAN on 200 measured infrared and Raman lines of 41 crystals, half of the frequencies were within 1.6% and nine in ten within 7%, soft ones worst, but no intensity was compared with a measurement; none of those tests was on a magnet."}, "notes": ["In our tests HSE06's electronic permittivity was 5% below the measured one in MnO, and 7 to 25% below PBEsol+U's in four oxides.", "By symmetry, the optical modes are 9A1 + 10B1 + 11B2, seen in Raman spectra alone; 11A2, seen in infrared spectra alone; and 20E, seen in both Raman and infrared spectra.", "Only a few kinds of bond are examined in naming a mode's motion, so it may also stretch others.", "The magnetic order has less symmetry than the atoms, and the modes are averaged over its domains, so any splitting that it causes is left out.", "The lines are at their harmonic, transverse frequencies. Stability away from Γ wasn't calculated. Intensities are areas, averaged over directions and for a mole of the formula as it's written. A relative one has the largest as 100, and is null where symmetry forbids the line. Brackets give the direction of the field that is absorbed. Only the main shares of the kinetic energy are given.", "The remaining notes are on the crystal's structure and ground state.", "In our tests on oxides, the gap in r²SCAN with a U missed measured ones by 0.5 eV on average, and was about as often too wide as too narrow.", "r²SCAN+U can choose the wrong magnetic order, or give one to a crystal that really has none."], "caution": "The crystal's structure or ground state is in some doubt; see the notes after the results.", "structure": {"cell": {"a": 5.77, "c": 8.703}, "sites": [["Mg", "4a", 0, 0.2451, 0], ["Mn", "4b", 0.5, 0.2436, 0], ["Ga", "4c", 0.2568, 0.2568, 0.375], ["O", "8d", 0.0077, 0.2583, 0.752], ["O", "8d", 0.2587, 0.4802, 0.0008]], "relaxed_in": "r²SCAN+U (U = 1.7 eV on Mn)", "starting_structure": "a calculated one from the Open Quantum Materials Database"}, "values": {"infrared_active_lines": 31, "strongest_line_cm-1": 490, "its_intensity_km_per_mol": 1782, "total_intensity_km_per_mol": 4747, "highest_polar_longitudinal_frequency_cm-1": 763, "lines": [{"frequency_cm-1": 131, "symmetry": "B1", "relative_intensity": null, "raman_active": true, "kinetic_energy": "Ga 51%, Mn 26%, O 18%"}, {"frequency_cm-1": 132, "symmetry": "A1", "relative_intensity": null, "raman_active": true, "kinetic_energy": "Ga 52%, Mn 23%, O 18%"}, {"frequency_cm-1": 152, "symmetry": "A2 (∥ c)", "relative_intensity": 0, "raman_active": false, "kinetic_energy": "Mn 46%, O 29%, Mg 23%"}, {"frequency_cm-1": 153, "symmetry": "B2", "relative_intensity": null, "raman_active": true, "kinetic_energy": "Mn 49%, O 30%, Mg 19%"}, {"frequency_cm-1": 167, "symmetry": "E (⊥ c)", "relative_intensity": 0, "raman_active": true, "kinetic_energy": "Mn 55%, Mg 25%, O 15%"}, {"frequency_cm-1": 189, "symmetry": "B2", "relative_intensity": null, "raman_active": true, "kinetic_energy": "Ga 78%"}, {"frequency_cm-1": 191, "symmetry": "A2 (∥ c)", "relative_intensity": 0, "raman_active": false, "kinetic_energy": "Ga 80%"}, {"frequency_cm-1": 191, "symmetry": "B1", "relative_intensity": null, "raman_active": true, "kinetic_energy": "Ga 78%, O 21%"}, {"frequency_cm-1": 200, "symmetry": "E (⊥ c)", "relative_intensity": 2, "raman_active": true, "kinetic_energy": "Ga 78%, O 16%"}, {"frequency_cm-1": 205, "symmetry": "E (⊥ c)", "relative_intensity": 3, "raman_active": true, "kinetic_energy": "Mn 45%, Ga 35%"}, {"frequency_cm-1": 208, "symmetry": "E (⊥ c)", "relative_intensity": 0, "raman_active": true, "kinetic_energy": "Ga 85%"}, {"frequency_cm-1": 224, "symmetry": "A2 (∥ c)", "relative_intensity": 0, "raman_active": false, "kinetic_energy": "Ga 48%, Mn 30%"}, {"frequency_cm-1": 233, "symmetry": "B1", "relative_intensity": null, "raman_active": true, "kinetic_energy": "Mg 43%, Mn 34%, O 20%"}, {"frequency_cm-1": 245, "symmetry": "B2", "relative_intensity": null, "raman_active": true, "kinetic_energy": "Mn 72%"}, {"frequency_cm-1": 254, "symmetry": "E (⊥ c)", "relative_intensity": 0, "raman_active": true, "kinetic_energy": "Mg 50%, Mn 26%, O 19%"}, {"frequency_cm-1": 258, "symmetry": "A2 (∥ c)", "relative_intensity": 1, "raman_active": false, "kinetic_energy": "Mg 63%, Mn 19%"}, {"frequency_cm-1": 285, "symmetry": "E (⊥ c)", "relative_intensity": 0, "raman_active": true, "kinetic_energy": "Mn 42%, Mg 41%"}, {"frequency_cm-1": 289, "symmetry": "B2", "relative_intensity": null, "raman_active": true, "kinetic_energy": "Mg 83%, Mn 16%"}, {"frequency_cm-1": 309, "symmetry": "A2 (∥ c)", "relative_intensity": 0, "raman_active": false, "kinetic_energy": "O 98%", "motion": "stretches Mn–O"}, {"frequency_cm-1": 310, "symmetry": "E (⊥ c)", "relative_intensity": 0, "raman_active": true, "kinetic_energy": "O 99%", "motion": "stretches Mn–O"}, {"frequency_cm-1": 310, "symmetry": "A1", "relative_intensity": null, "raman_active": true, "kinetic_energy": "Mn 38%, O 34%, Ga 26%"}, {"frequency_cm-1": 315, "symmetry": "B1", "relative_intensity": null, "raman_active": true, "kinetic_energy": "O 49%, Ga 30%"}, {"frequency_cm-1": 324, "symmetry": "A1", "relative_intensity": null, "raman_active": true, "kinetic_energy": "O 93%"}, {"frequency_cm-1": 325, "symmetry": "A2 (∥ c)", "relative_intensity": 47, "raman_active": false, "kinetic_energy": "O 63%, Mn 26%", "motion": "stretches Mn–O"}, {"frequency_cm-1": 327, "symmetry": "A1", "relative_intensity": null, "raman_active": true, "kinetic_energy": "Mg 52%, O 31%"}, {"frequency_cm-1": 330, "symmetry": "B2", "relative_intensity": null, "raman_active": true, "kinetic_energy": "O 98%", "motion": "stretches Mn–O"}, {"frequency_cm-1": 338, "symmetry": "E (⊥ c)", "relative_intensity": 0, "raman_active": true, "kinetic_energy": "O 91%"}, {"frequency_cm-1": 344, "symmetry": "E (⊥ c)", "relative_intensity": 7, "raman_active": true, "kinetic_energy": "O 64%, Mg 22%"}, {"frequency_cm-1": 352, "symmetry": "B2", "relative_intensity": null, "raman_active": true, "kinetic_energy": "O 95%"}, {"frequency_cm-1": 359, "symmetry": "A2 (∥ c)", "relative_intensity": 0, "raman_active": false, "kinetic_energy": "O 95%"}, {"frequency_cm-1": 394, "symmetry": "E (⊥ c)", "relative_intensity": 0, "raman_active": true, "kinetic_energy": "O 91%", "motion": "stretches Mn–O"}, {"frequency_cm-1": 417, "symmetry": "E (⊥ c)", "relative_intensity": 0, "raman_active": true, "kinetic_energy": "O 43%, Mg 32%, Mn 24%"}, {"frequency_cm-1": 423, "symmetry": "A1", "relative_intensity": null, "raman_active": true, "kinetic_energy": "O 57%, Mg 26%"}, {"frequency_cm-1": 423, "symmetry": "B1", "relative_intensity": null, "raman_active": true, "kinetic_energy": "O 57%, Mg 22%"}, {"frequency_cm-1": 434, "symmetry": "E (⊥ c)", "relative_intensity": 0, "raman_active": true, "kinetic_energy": "O 35%, Mg 33%, Ga 16%"}, {"frequency_cm-1": 443, "symmetry": "B1", "relative_intensity": null, "raman_active": true, "kinetic_energy": "O 85%"}, {"frequency_cm-1": 452, "symmetry": "B2", "relative_intensity": null, "raman_active": true, "kinetic_energy": "O 71%, Mg 17%"}, {"frequency_cm-1": 452, "symmetry": "A2 (∥ c)", "relative_intensity": 10, "raman_active": false, "kinetic_energy": "Mg 54%, O 17%"}, {"frequency_cm-1": 473, "symmetry": "B1", "relative_intensity": null, "raman_active": true, "kinetic_energy": "O 81%", "motion": "stretches Mn–O"}, {"frequency_cm-1": 490, "symmetry": "E (⊥ c)", "relative_intensity": 100, "raman_active": true, "kinetic_energy": "O 65%, Mg 17%, Mn 15%", "motion": "stretches Mn–O"}, {"frequency_cm-1": 498, "symmetry": "B2", "relative_intensity": null, "raman_active": true, "kinetic_energy": "O 62%, Mg 21%, Mn 16%", "motion": "stretches Mn–O"}, {"frequency_cm-1": 499, "symmetry": "A2 (∥ c)", "relative_intensity": 0, "raman_active": false, "kinetic_energy": "O 62%, Mn 27%", "motion": "stretches Mn–O"}, {"frequency_cm-1": 499, "symmetry": "E (⊥ c)", "relative_intensity": 12, "raman_active": true, "kinetic_energy": "O 82%"}, {"frequency_cm-1": 510, "symmetry": "E (⊥ c)", "relative_intensity": 0, "raman_active": true, "kinetic_energy": "O 85%", "motion": "stretches Mn–O"}, {"frequency_cm-1": 516, "symmetry": "B2", "relative_intensity": null, "raman_active": true, "kinetic_energy": "Mg 42%, O 37%, Mn 21%"}, {"frequency_cm-1": 519, "symmetry": "E (⊥ c)", "relative_intensity": 1, "raman_active": true, "kinetic_energy": "O 61%, Mg 25%"}, {"frequency_cm-1": 530, "symmetry": "A1", "relative_intensity": null, "raman_active": true, "kinetic_energy": "O 93%", "motion": "stretches Mn–O"}, {"frequency_cm-1": 537, "symmetry": "A2 (∥ c)", "relative_intensity": 0, "raman_active": false, "kinetic_energy": "O 89%", "motion": "stretches Ga–O"}, {"frequency_cm-1": 542, "symmetry": "B2", "relative_intensity": null, "raman_active": true, "kinetic_energy": "O 89%", "motion": "stretches Ga–O"}, {"frequency_cm-1": 550, "symmetry": "B1", "relative_intensity": null, "raman_active": true, "kinetic_energy": "O 91%"}, {"frequency_cm-1": 557, "symmetry": "A1", "relative_intensity": null, "raman_active": true, "kinetic_energy": "O 92%"}, {"frequency_cm-1": 578, "symmetry": "E (⊥ c)", "relative_intensity": 0, "raman_active": true, "kinetic_energy": "O 97%"}, {"frequency_cm-1": 595, "symmetry": "B1", "relative_intensity": null, "raman_active": true, "kinetic_energy": "O 83%", "motion": "stretches Ga–O"}, {"frequency_cm-1": 601, "symmetry": "E (⊥ c)", "relative_intensity": 62, "raman_active": true, "kinetic_energy": "O 81%", "motion": "stretches Ga–O and Mn–O"}, {"frequency_cm-1": 602, "symmetry": "A1", "relative_intensity": null, "raman_active": true, "kinetic_energy": "O 82%", "motion": "stretches Ga–O and Mn–O"}, {"frequency_cm-1": 608, "symmetry": "A2 (∥ c)", "relative_intensity": 15, "raman_active": false, "kinetic_energy": "O 81%", "motion": "stretches Ga–O and Mn–O"}, {"frequency_cm-1": 642, "symmetry": "B1", "relative_intensity": null, "raman_active": true, "kinetic_energy": "O 94%", "motion": "stretches Ga–O and Mn–O"}, {"frequency_cm-1": 686, "symmetry": "E (⊥ c)", "relative_intensity": 1, "raman_active": true, "kinetic_energy": "O 90%", "motion": "stretches Ga–O"}, {"frequency_cm-1": 698, "symmetry": "E (⊥ c)", "relative_intensity": 0, "raman_active": true, "kinetic_energy": "O 94%", "motion": "stretches Ga–O and Mn–O"}, {"frequency_cm-1": 700, "symmetry": "B2", "relative_intensity": null, "raman_active": true, "kinetic_energy": "O 94%", "motion": "stretches Ga–O and Mn–O"}, {"frequency_cm-1": 720, "symmetry": "A1", "relative_intensity": null, "raman_active": true, "kinetic_energy": "O 100%", "motion": "stretches Ga–O"}]}, "ground_state": {"method": "r²SCAN+U", "program": "dft", "energy_above_hull_meV_per_atom": 10, "magnetic_order": "antiferromagnetic"}, "notes_on_the_results": {"notes": ["The Born charges, as means over directions and each element's atoms, are 2.01 for Mg, 3.00 for Mn, 3.18 for Ga and −2.05 for O. A line's dipole needn't follow from the mean Born charges, since their principal values run from 1.56 to 2.41 for Mg and from −2.99 to −1.42 for O.", "The remaining notes are on the crystal's structure and ground state.", "In rougher runs, whose k-points may differ, another magnetic order lies only 1.9 meV per Mn above the one that is given, and has a gap in r²SCAN+U that is about 0.5 eV narrower."]}, "run_times": {"this_property": ["r²SCAN+U finite-difference Γ-point phonons with their ground state (56 atoms, 36 k-points, spin-polarised): 30 min on 16 vCPUs (AMD EPYC).", "r²SCAN+U single point with Berry-phase polarisation, 43 runs (56 atoms, 4×4×4 k-mesh, spin-polarised): 53 s to 2.4 min each on 16 vCPUs (AMD EPYC), summing to 84 min.", "HSE06 single point (56 atoms, 8 k-points, spin-polarised): 17 min on 16 vCPUs (AMD EPYC).", "HSE06 DFPT permittivity and Born charges with their ground state (56 atoms, 8 k-points, further k-points of its own for the field's response, spin-polarised): 12 min on 32 vCPUs (AMD EPYC).", "Together these used 41 vCPU-hours."]}}